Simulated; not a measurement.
{"formula": "C17H16N2O3", "space_group": "P-1", "property": "effective masses", "method": {"name": "r²SCAN+rVV10 without spin–orbit coupling or phonons, as the bare bands' conductivity masses, averaged over each edge's carriers at 300 K", "program": "The DFT code and BoltzTraP2 26.3.1"}, "notes": ["A carrier's mass is the harmonic mean over directions.", "The distance to the next band is the least at one k-point, among the states within 0.1 eV of the edge.", "A density-of-states mass gives the effective density of states at 300 K, and can lie under the conductivity mass where a band isn't parabolic.", "Values are capped at 50 mₑ. A heavier mass is only rough, and the interpolation's noise can make it far too light.", "Coordinates of k are in the reciprocal axes of the conventional cell."], "caution": "Some of these results are doubtful; see the notes after them.", "structure": {"cell": {"a": 8.887, "b": 9.08, "c": 9.35, "alpha": 102.93, "beta": 101.54, "gamma": 108}, "sites": [["C", "2i", 0.0292, 0.3478, 0.321], ["C", "2i", 0.0244, 0.8226, 0.7343], ["C", "2i", 0.0458, 0.9367, 0.1946], ["C", "2i", 0.0834, 0.576, 0.6945], ["C", "2i", 0.129, 0.1707, 0.8121], ["C", "2i", 0.171, 0.87, 0.2571], ["C", "2i", 0.1934, 0.914, 0.8084], ["C", "2i", 0.1932, 0.3359, 0.9374], ["C", "2i", 0.2251, 0.8932, 0.4145], ["C", "2i", 0.2318, 0.7808, 0.1574], ["C", "2i", 0.2517, 0.6666, 0.7638], ["C", "2i", 0.2532, 0.0949, 0.8659], ["C", "2i", 0.3047, 0.8347, 0.8205], ["C", "2i", 0.3203, 0.3203, 0.0657], ["C", "2i", 0.3395, 0.8308, 0.4717], ["C", "2i", 0.3468, 0.7182, 0.2128], ["C", "2i", 0.3998, 0.745, 0.3699], ["H", "2i", 0.0397, 0.4446, 0.6485], ["H", "2i", 0.0471, 0.9346, 0.0767], ["H", "2i", 0.0936, 0.3603, 0.9778], ["H", "2i", 0.1591, 0.4181, 0.3807], ["H", "2i", 0.129, 0.1834, 0.6985], ["H", "2i", 0.1778, 0.9618, 0.4926], ["H", "2i", 0.2066, 0.1745, 0.32], ["H", "2i", 0.1911, 0.763, 0.0355], ["H", "2i", 0.3073, 0.3602, 0.1799], ["H", "2i", 0.2501, 0.435, 0.8947], ["H", "2i", 0.3403, 0.6073, 0.7677], ["H", "2i", 0.3654, 0.1474, 0.8328], ["H", "2i", 0.3837, 0.8489, 0.593], ["H", "2i", 0.3956, 0.6504, 0.1364], ["H", "2i", 0.4358, 0.9063, 0.8731], ["H", "2i", 0.4469, 0.3896, 0.0679], ["O", "2i", 0.2944, 0.1516, 0.0304], ["O", "2i", 0.3978, 0.3599, 0.6538], ["O", "2i", 0.4475, 0.3107, 0.4338], ["N", "2i", 0.086, 0.1011, 0.2906], ["N", "2i", 0.4739, 0.3132, 0.569]], "relaxed_in": "r²SCAN+rVV10", "starting_structure": "a measured one from the Crystallography Open Database"}, "values": {"electron_mass_mₑ": 15, "electron_masses_by_direction_mₑ": {"at 3° from b": 5.7, "at 10° from the normal to the bc plane": 42, "at 7° from the normal to the ab plane": "over 50"}, "electron_density_of_states_mass_mₑ": 10, "effective_density_of_conduction_states_at_300_K_per_cm3": 8.5e+20, "conduction_bottom_at": "zone-boundary point k = (0.5, −0.5, 0.5)", "distance_to_the_next_conduction_band_eV": 0.05, "hole_mass_mₑ": 8.3, "hole_masses_by_direction_mₑ": {"at 18° from the normal to the ab plane": 3.7, "at 6° from b": 11, "normal to the bc plane": "over 50"}, "hole_density_of_states_mass_mₑ": 7.4, "effective_density_of_valence_states_at_300_K_per_cm3": 5.1e+20, "valence_top_at": "zone-boundary point k = (0.5, −0.5, 0)", "distance_to_the_next_valence_band_eV": 0.11}, "ground_state": {"method": "r²SCAN+rVV10", "program": "dft", "energy_above_hull_meV_per_atom": 272, "magnetic_order": "none"}, "notes_on_the_results": {"notes": ["The conduction band comes within 0.02 eV of its bottom at the zone-boundary point k = (0.5, −0.5, 0) too.", "Electrons, whose edge lies at the zone-boundary point k = (0.5, −0.5, 0.5): 5.69 mₑ at 3° from b, 42.0 at 10° from the normal to the bc plane and 250 at 7° from the normal to the ab plane, with a harmonic mean of 14.7. Their band comes within 0.02 eV of that edge at the zone-boundary point k = (0.5, −0.5, 0), where the gap counts as direct. Their density-of-states mass, with all bands and valleys, is 10.4 mₑ. At the edge's own wavevector, the next band lies 0.21 eV higher. Among the states within 0.1 eV of the edge, that vertical distance falls to about 0.05 eV.", "Holes, whose edge lies at the zone-boundary point k = (0.5, −0.5, 0): 3.70 mₑ at 18° from the normal to the ab plane, 11.2 at 6° from b and 1100 normal to the bc plane, with a harmonic mean of 8.32. Their density-of-states mass, with all bands and valleys, is 7.44 mₑ. At the edge's own wavevector, the next band lies 0.31 eV lower. Among the states within 0.1 eV of the edge, that vertical distance falls to about 0.11 eV.", "The gap of these bands, 1.17 eV, is well under HSE06's with spin–orbit coupling, 1.99, so their edges may be other states than the real ones, or have other shapes.", "The remaining notes are on the crystal's structure and ground state.", "Its volume ends 8% smaller than in the measured structure from which it began. The calculation leaves out thermal and zero-point expansion.", "In our tests on crystals of molecules, so narrow a gap in r²SCAN+rVV10 was typically 25 to 40% narrower than HSE06's, which may itself be too narrow."], "on_the_method": {"known_error": "We have no test on crystals of molecules or on bands as narrow as its electrons' and holes', whose masses depend strongly on the functional, and whose real carriers often hop as small polarons."}}, "run_times": {"this_property": ["r²SCAN+rVV10 single point with band energies, 4 runs (76 atoms, 18 k-points): from 33 s (bands at 50 k-points) to 88 s (bands at 320 k-points) on 16 vCPUs (Intel Xeon), summing to 4.6 min.", "BoltzTraP2, band interpolation and Boltzmann transport (76 atoms, 4 bands, 312 irreducible k-points): 2 s on 4 vCPUs (AMD EPYC).", "Together these used 73 vCPU-minutes."]}}